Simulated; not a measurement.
{"formula": "BaMgTaN3", "space_group": "Cmcm", "property": "orbital make-up of the electronic states", "method": {"name": "r²SCAN, with Löwdin's projections of the states", "program": "our DFT code", "known_error": "In our tests on 61 crystals, our DFT code and VASP agreed within 0.05 eV on a centre and 1 point on a share nine times in ten, but another choice of orbitals often changes a share by 10 to 60% of itself, and typically moves a centre by 0.1 eV, or by 0.3 for an early metal's d and 0.7 for a metal's p."}, "notes": ["Our DFT code projects the states on free atoms' orbitals, made orthogonal by Löwdin's method, and our own script averages over energy, so counts and shares are approximate.", "A shell's centre is the mean energy of the middle 80% of its filled states, over all its element's atoms, and its marks are the means around their 10% and 90% points. Its count includes its share of the bonds, so a formally empty shell has one too.", "What a shell has below the lowest energy that is counted, as in the 2s bands of N, O and F, is left out, so its count can be short.", "Energies are from the valence-band top, and states are counted down to −12 eV, or −17 for Ba 5p. A shell may have gaps between its marks, so its centre is a mean and needn't be a level. Weight in a distant band can pull a mark far out, and the centre too.", "The shares of the highest filled and the lowest empty state are means over any states that are degenerate with them. Those within 0.3 eV can differ, since a flatter band nearby can outweigh that state.", "The rest of the states lies in shells that aren't named, such as most elements' outer s, or in no orbital, as between the atoms. Most metals' empty p shells aren't projected on, so their neighbours' counts and shares take in part of that weight.", "The empty d shell of Ba is projected on for the shares, and not for the counts.", "The d shell of Ba is wide enough to take in part of the neighbours' states, so its weight in the filled states can be too high.", "These states are calculated without spin–orbit coupling, which would split Ba 5p and Ta 5d.", "The remaining notes are on the crystal's structure and ground state.", "The gap in r²SCAN is typically 20 to 30% too narrow, by our tests."], "values": {"filled_shells": {"Ba 5p": {"electrons_per_atom": 5.9, "centre_eV": -12.3, "lower_mark_eV": -13.5, "upper_mark_eV": -11.0}, "Ta 5d": {"electrons_per_atom": 2.8, "centre_eV": -3.3, "lower_mark_eV": -4.7, "upper_mark_eV": -1.9}, "N 2p": {"electrons_per_atom": 4.5, "centre_eV": -2.27, "lower_mark_eV": -4.2, "upper_mark_eV": -0.6}}, "shares_within_0.3_eV_of_the_valence_band_top_percent": {"N 2p": 92, "Ba 5d": 2, "Ta 5d": 2, "the rest": 4}, "shares_within_0.3_eV_of_the_conduction_band_bottom_percent": {"Ta 5d": 65, "N 2p": 12, "Ba 5d": 9, "the rest": 14}, "shares_of_the_highest_filled_state_percent": {"N 2p": 95, "Ta 5d": 1, "the rest": 4}, "shares_of_the_lowest_empty_state_percent": {"Ta 5d": 68, "Ba 5d": 12, "N 2p": 7, "the rest": 14}}, "structure": {"cell": {"a": 5.757, "b": 10.706, "c": 5.713}, "sites": [["Ba", "4c", 0, 0.24, 0.25], ["Mg", "4c", 0, 0.935, 0.25], ["Ta", "4c", 0, 0.5577, 0.25], ["N", "4c", 0, 0.7347, 0.25], ["N", "8e", 0.2613, 0, 0]], "relaxed_in": "r²SCAN", "starting_structure": "a calculated one from the Alexandria database"}, "ground_state": {"method": "r²SCAN", "program": "our DFT code", "energy_above_hull_meV_per_atom": 1, "magnetic_order": "none"}, "notes_on_the_results": {"notes": ["The highest energy at which Ba 5p holds most of the states is −11.14 eV, and the next band begins 5.70 eV above that."]}, "run_times": {"this_property": ["Our DFT code, r²SCAN single point with density of states, 2 runs (12 atoms, 5×5×5 k-mesh, 1,210-point k-mesh for the density of states): 15 to 20 s each on 16 vCPUs (AMD EPYC).", "Of these, the runs added for the analysis of the shells (methods run: r²SCAN) used 5.3 vCPU-minutes.", "Of these, the runs added for the analysis of the band edges (methods run: r²SCAN) used 4.0 vCPU-minutes.", "A calculation may also rest on runs that weren't added for it."]}}